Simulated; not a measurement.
{"formula": "MoNiPt4", "space_group": "P2/c", "property": "magnetic ground state among collinear orders", "method": {"name": "r²SCAN", "program": "dft", "known_error": "On metals of V to Ni other than oxides and halides in our tests, it told rightly whether a magnet has a net moment or is an antiferromagnet in 82 of 96, made strong magnets' net moments 14% too large on average, and gave moments to 13 of 22 that have no magnetic order. Its competing phases and elements may have used any of our builds. Put on one zero, their energies agreed within 0.13 meV per atom in nine of ten, but about one magnetic run in fifty ended in another state."}, "notes": ["The moments are spins alone, and a site's is that within a sphere whose radius is about 0.4 of its atom's shortest bond.", "A label such as Pt1 counts that element's sites, in the structure's order.", "The values with spin–orbit coupling rest on a further run, with no atom moved and the spins started along c. All the others leave it out.", "Plain r²SCAN's moments in the antiferromagnetic metals that we tested were about right where the measured ones are large, but 1 to 2 μB too high where those are about 2 μB or less. Plain r²SCAN also gives moments, small or large, to many metals that have no magnetic order."], "caution": "Some of these results are doubtful; see the notes after them.", "structure": {"cell": {"a": 6.949, "b": 4.76, "c": 5.365, "beta": 96.96}, "sites": [["Mo", "2e", 0, 0.0813, 0.25], ["Ni", "2f", 0.5, 0.4164, 0.25], ["Pt", "4g", 0.169, 0.4151, 0.9182], ["Pt", "4g", 0.3334, 0.0841, 0.5873]], "relaxed_in": "r²SCAN", "starting_structure": "a calculated one from the Alexandria database"}, "values": {"magnetic_order": "antiferromagnetic", "kind_of_order_is_decided_in_this_method": false, "net_moment_μB_per_formula_unit": 0.0, "site_moments_μB": {"Ni": [1.02, -1.02], "Pt1": [0.05, -0.05], "Pt2": [0.1, -0.1]}, "with_spin_orbit": {"sizes_of_spin_moments_μB": {"Ni": 0.98}}, "without_it_on_the_same_k_points": {"sizes_of_spin_moments_μB": {"Ni": 1.01}}, "list_of_orders": [{"order": "parallel spins", "energy_meV_per_magnetic_atom": 0}, {"order": "the ground state's order (spins opposed in none of the Ni–Ni pairs at 2.80 Å, none at 4.76 Å and all at 6.95 Å)", "energy_meV_per_magnetic_atom": 0.2}, {"order": "spins opposed in half of the Ni–Ni pairs at 2.80 Å, none at 4.76 Å and all at 6.95 Å", "energy_meV_per_magnetic_atom": 11.2}, {"order": "spins opposed in half of the Ni–Ni pairs at 2.80 Å, none at 4.76 Å and none at 6.95 Å", "energy_meV_per_magnetic_atom": 16.7}, {"order": "spins opposed in all of the Ni–Ni pairs at 2.80 Å, none at 4.76 Å and all at 6.95 Å", "energy_meV_per_magnetic_atom": 23}]}, "ground_state": {"method": "r²SCAN", "program": "dft", "energy_above_hull_meV_per_atom": 85}, "notes_on_the_results": {"notes": ["By their coarse meshes of k-points, the list's energies can be several meV off.", "The magnetic order is undecided, since the lowest states are too close to rank with confidence. One of them has a net moment of 1.3 μB per formula unit, and the values are for another. Spins are parallel out to 6.17 Å, and opposed in all of the Ni–Ni pairs at 6.95 Å and in 1/3 at 7.18 Å. The spins form alternating (100) layers, 6.9 Å apart.", "This is the lowest state found from 13 collinear starts. The list's distances and energies, per Ni, are from rougher runs with fewer k-points, on the structure relaxed from parallel spins. With the two compared states relaxed and with the full k-points, this state lies 0.5 meV per Ni below parallel spins. The list leaves out further states, from +26 up."]}}